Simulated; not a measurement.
{"material": "Ge in Ag", "family": "solutes and stacking faults in silver and gold", "design": {"metal": "Ag", "solute": "Ge"}, "subject": "A solute's effect on the intrinsic stacking fault of an fcc metal", "method": "The DFT code: r²SCAN with PAW at 420 eV and Gaussian smearing of 0.2 eV, extrapolated to none. Periodic stacks of six close-packed layers of four atoms, with and without an intrinsic fault, have their atoms relaxed in a fixed cell, on a mesh of 15×15×5 k-points, or 17×17×6 in Cu. A solute's volume comes from the stress in a cube of 108 atoms, which the learned potential PET-OMat relaxes first. It has 6×6×6 k-points, or 3×3×3 where a solute off centre leaves too little symmetry, which moved three solutes' volumes by 0.3 to 0.8 Å³. Solutes from Ti to Co, Nb to Ru and Ta to Os are given a starting spin. If PET-OMat finds that a rattle lowers any stack with the solute, all four start from its rattled minima. Those stacks, and the ones with spin in Ag or Au, have 11×11×4 k-points, or 13×13×5 in Cu.", "check_against_measurements": {"summary": "Six pure metals' faults were compared with the medians of electron microscopy's values (among them Cockayne 1971, Stobbs 1971, Jenkins 1972, Carter 1977, Mills 1989 and Balk 2001), and the ratio between two of them was about 30% off. Five solutes' slopes were 1.6 mJ/m² off for each at.%, against 2.7 for predicting no change: Sn in Ag (Ruff 1967), and in Cu, where ours were all steeper, Al (Carter 1977 and others), Mn (Phil. Mag. A 56, 161, 1987), Zn (Howie 1961) and Ge (J. Phys. Soc. Japan 18 Suppl. II, 118, 1963), the last two being single alloys of 8 to 10 at.% that we set against other studies' pure Cu. A sixth, Mg in Al (Kritzinger 1967), whose measured change is within its own error, was missed by 36. Those slopes took the pure metal as the zero. After tests in thicker stacks the third layer replaced it, and the same five are then 0.95 mJ/m² off, which is no fresh test. Differences between solutes were tested only within Cu, while nothing checks a solute in Au or the added volume.", "properties": {"slope of the stacking-fault energy": {"bar": "missed, with an error of 1.6 mJ/m² on five solutes in Cu and Ag, which is just at the bar and beats the 2.7 of predicting no change, though counting an imprecise measurement in Al would make both about 15, and the slope's zero has since been changed", "least_change_taken_as_resolved": "2.4 mJ/m² per at.%"}}}, "limits": "All is at 0 K. The solute takes the place of a metal atom and lies at random, so it doesn't gather at the fault, and whether it would dissolve or precipitate isn't tested. Each solute has six images of itself two bond lengths away in its layer, with their spins parallel. The third layer is the slope's zero, which leaves out whatever the solute does from afar, as by swelling the lattice. For six solutes in Cu, five of them picked since their third layer lay far from the pure metal's value, stacks of twelve layers gave slopes within 1.0 mJ/m² of these with their own farthest layer as the zero, and within 2.6 with the pure metal as the zero. All four slopes that were checked in Cu were 0.4 to 1.2 mJ/m² too negative, so the sign of a slope smaller than that is unsure. A solute with spin starts from one state in each cell, and no lower one is sought. In the DFT code, another start lowered the unrelaxed stack with the solute beside the fault by 0.04 to 0.06 eV for Ti in Ag, by 0.02 for V in Au, and by under 0.01 for six other pairs. There 0.01 eV is 0.4 mJ/m² in the slope, so the sign of Ti's in Ag is unsure.", "values": [{"property": "volume that one dissolved atom adds", "value": 0.09, "unit": "Å³"}, {"property": "stacking-fault energy of the pure metal", "value": 18.212, "unit": "mJ/m²"}, {"property": "slope of the stacking-fault energy", "value": -1.014, "unit": "mJ/m² per at.%"}], "report": "Ag is fcc here, with a = 4.105 Å and a bulk modulus of 102 GPa.\nIn the grain, Ge (in place of one Ag, 12 neighbours at 2.90 Å and the next at 4.12) changes the volume by +0.09 Å³, or +1% of one Ag atom's. The learned potential PET-OMat relaxed that cell, and r²SCAN's forces on it were too small to ask for a further step.\nAt 0 K, the intrinsic stacking fault of pure Ag costs 18.2 mJ/m². With Ge as a quarter of the first, second or third layer from the fault, it costs 9.0, 10.2 or 16.0. In so thin a stack the solute's images can shift all three alike, so the third is taken as the zero. A random solution has the first two's differences from it on both sides of the fault, so each at.% changes the fault's energy by -1.01 mJ/m².", "cells": [{"cell": "clean grain", "dft_version": "0.2.0", "k_mesh": [6, 6, 6], "energy_eV": -821225.5032094361, "stress_GPa": [[0.0319, -0.0, 0.0], [-0.0, 0.0319, -0.0], [0.0, -0.0, 0.0319]], "total_site_moment_bohr_magnetons": 0.0, "start_made_by": "the ideal lattice", "start_angstrom": {"symbols": ["Ag", "Ag", "Ag", "Ag", "Ag", "Ag", "Ag", "Ag", "Ag", "Ag", "Ag", "Ag", "Ag", "Ag", "Ag", "Ag", "Ag", "Ag", "Ag", "Ag", "Ag", "Ag", "Ag", "Ag", "Ag", "Ag", "Ag", "Ag", "Ag", "Ag", "Ag", "Ag", "Ag", "Ag", "Ag", "Ag", "Ag", "Ag", "Ag", "Ag", "Ag", "Ag", "Ag", "Ag", "Ag", "Ag", "Ag", "Ag", "Ag", "Ag", "Ag", "Ag", "Ag", "Ag", "Ag", "Ag", "Ag", "Ag", "Ag", "Ag", "Ag", "Ag", "Ag", "Ag", "Ag", "Ag", "Ag", "Ag", "Ag", "Ag", "Ag", "Ag", "Ag", "Ag", "Ag", "Ag", "Ag", "Ag", "Ag", "Ag", "Ag", "Ag", "Ag", "Ag", "Ag", "Ag", "Ag", "Ag", "Ag", "Ag", "Ag", "Ag", "Ag", "Ag", "Ag", "Ag", "Ag", "Ag", "Ag", "Ag", "Ag", "Ag", "Ag", "Ag", "Ag", "Ag", "Ag", "Ag"], "cell": [[12.3144, 0.0, 0.0], [0.0, 12.3144, 0.0], [0.0, 0.0, 12.3144]], "positions": [[0.0, 0.0, 0.0], [0.0, 2.0524, 2.0524], [2.0524, 0.0, 2.0524], [2.0524, 2.0524, 0.0], [0.0, 0.0, 4.1048], [0.0, 2.0524, 6.1572], [2.0524, 0.0, 6.1572], [2.0524, 2.0524, 4.1048], [0.0, 0.0, 8.2096], [0.0, 2.0524, 10.262], [2.0524, 0.0, 10.262], [2.0524, 2.0524, 8.2096], [0.0, 4.1048, 0.0], [0.0, 6.1572, 2.0524], [2.0524, 4.1048, 2.0524], [2.0524, 6.1572, 0.0], [0.0, 4.1048, 4.1048], [0.0, 6.1572, 6.1572], [2.0524, 4.1048, 6.1572], [2.0524, 6.1572, 4.1048], [0.0, 4.1048, 8.2096], [0.0, 6.1572, 10.262], [2.0524, 4.1048, 10.262], [2.0524, 6.1572, 8.2096], [0.0, 8.2096, 0.0], [0.0, 10.262, 2.0524], [2.0524, 8.2096, 2.0524], [2.0524, 10.262, 0.0], [0.0, 8.2096, 4.1048], [0.0, 10.262, 6.1572], [2.0524, 8.2096, 6.1572], [2.0524, 10.262, 4.1048], [0.0, 8.2096, 8.2096], [0.0, 10.262, 10.262], [2.0524, 8.2096, 10.262], [2.0524, 10.262, 8.2096], [4.1048, 0.0, 0.0], [4.1048, 2.0524, 2.0524], [6.1572, 0.0, 2.0524], [6.1572, 2.0524, 0.0], [4.1048, 0.0, 4.1048], [4.1048, 2.0524, 6.1572], [6.1572, 0.0, 6.1572], [6.1572, 2.0524, 4.1048], [4.1048, 0.0, 8.2096], [4.1048, 2.0524, 10.262], [6.1572, 0.0, 10.262], [6.1572, 2.0524, 8.2096], [4.1048, 4.1048, 0.0], [4.1048, 6.1572, 2.0524], [6.1572, 4.1048, 2.0524], [6.1572, 6.1572, 0.0], [4.1048, 4.1048, 4.1048], [4.1048, 6.1572, 6.1572], [6.1572, 4.1048, 6.1572], [6.1572, 6.1572, 4.1048], [4.1048, 4.1048, 8.2096], [4.1048, 6.1572, 10.262], [6.1572, 4.1048, 10.262], [6.1572, 6.1572, 8.2096], [4.1048, 8.2096, 0.0], [4.1048, 10.262, 2.0524], [6.1572, 8.2096, 2.0524], [6.1572, 10.262, 0.0], [4.1048, 8.2096, 4.1048], [4.1048, 10.262, 6.1572], [6.1572, 8.2096, 6.1572], [6.1572, 10.262, 4.1048], [4.1048, 8.2096, 8.2096], [4.1048, 10.262, 10.262], [6.1572, 8.2096, 10.262], [6.1572, 10.262, 8.2096], [8.2096, 0.0, 0.0], [8.2096, 2.0524, 2.0524], [10.262, 0.0, 2.0524], [10.262, 2.0524, 0.0], [8.2096, 0.0, 4.1048], [8.2096, 2.0524, 6.1572], [10.262, 0.0, 6.1572], [10.262, 2.0524, 4.1048], [8.2096, 0.0, 8.2096], [8.2096, 2.0524, 10.262], [10.262, 0.0, 10.262], [10.262, 2.0524, 8.2096], [8.2096, 4.1048, 0.0], [8.2096, 6.1572, 2.0524], [10.262, 4.1048, 2.0524], [10.262, 6.1572, 0.0], [8.2096, 4.1048, 4.1048], [8.2096, 6.1572, 6.1572], [10.262, 4.1048, 6.1572], [10.262, 6.1572, 4.1048], [8.2096, 4.1048, 8.2096], [8.2096, 6.1572, 10.262], [10.262, 4.1048, 10.262], [10.262, 6.1572, 8.2096], [8.2096, 8.2096, 0.0], [8.2096, 10.262, 2.0524], [10.262, 8.2096, 2.0524], [10.262, 10.262, 0.0], [8.2096, 8.2096, 4.1048], [8.2096, 10.262, 6.1572], [10.262, 8.2096, 6.1572], [10.262, 10.262, 4.1048], [8.2096, 8.2096, 8.2096], [8.2096, 10.262, 10.262], [10.262, 8.2096, 10.262], [10.262, 10.262, 8.2096]]}, "relaxed_by_dft_angstrom": {"symbols": ["Ag", "Ag", "Ag", "Ag", "Ag", "Ag", "Ag", "Ag", "Ag", "Ag", "Ag", "Ag", "Ag", "Ag", "Ag", "Ag", "Ag", "Ag", "Ag", "Ag", "Ag", "Ag", "Ag", "Ag", "Ag", "Ag", "Ag", "Ag", "Ag", "Ag", "Ag", "Ag", "Ag", "Ag", "Ag", "Ag", "Ag", "Ag", "Ag", "Ag", "Ag", "Ag", "Ag", "Ag", "Ag", "Ag", "Ag", "Ag", "Ag", "Ag", "Ag", "Ag", "Ag", "Ag", "Ag", "Ag", "Ag", "Ag", "Ag", "Ag", "Ag", "Ag", "Ag", "Ag", "Ag", "Ag", "Ag", "Ag", "Ag", "Ag", "Ag", "Ag", "Ag", "Ag", "Ag", "Ag", "Ag", "Ag", "Ag", "Ag", "Ag", "Ag", "Ag", "Ag", "Ag", "Ag", "Ag", "Ag", "Ag", "Ag", "Ag", "Ag", "Ag", "Ag", "Ag", "Ag", "Ag", "Ag", "Ag", "Ag", "Ag", "Ag", "Ag", "Ag", "Ag", "Ag", "Ag", "Ag"], "cell": [[12.3144, 0.0, 0.0], [0.0, 12.3144, 0.0], [0.0, 0.0, 12.3144]], "positions": [[0.0, 0.0, 0.0], [0.0, 2.0524, 2.0524], [2.0524, 0.0, 2.0524], [2.0524, 2.0524, 0.0], [0.0, 0.0, 4.1048], [0.0, 2.0524, 6.1572], [2.0524, 0.0, 6.1572], [2.0524, 2.0524, 4.1048], [0.0, 0.0, 8.2096], [0.0, 2.0524, 10.262], [2.0524, 0.0, 10.262], [2.0524, 2.0524, 8.2096], [0.0, 4.1048, 0.0], [0.0, 6.1572, 2.0524], [2.0524, 4.1048, 2.0524], [2.0524, 6.1572, 0.0], [0.0, 4.1048, 4.1048], [0.0, 6.1572, 6.1572], [2.0524, 4.1048, 6.1572], [2.0524, 6.1572, 4.1048], [0.0, 4.1048, 8.2096], [0.0, 6.1572, 10.262], [2.0524, 4.1048, 10.262], [2.0524, 6.1572, 8.2096], [0.0, 8.2096, 0.0], [0.0, 10.262, 2.0524], [2.0524, 8.2096, 2.0524], [2.0524, 10.262, 0.0], [0.0, 8.2096, 4.1048], [0.0, 10.262, 6.1572], [2.0524, 8.2096, 6.1572], [2.0524, 10.262, 4.1048], [0.0, 8.2096, 8.2096], [0.0, 10.262, 10.262], [2.0524, 8.2096, 10.262], [2.0524, 10.262, 8.2096], [4.1048, 0.0, 0.0], [4.1048, 2.0524, 2.0524], [6.1572, 0.0, 2.0524], [6.1572, 2.0524, 0.0], [4.1048, 0.0, 4.1048], [4.1048, 2.0524, 6.1572], [6.1572, 0.0, 6.1572], [6.1572, 2.0524, 4.1048], [4.1048, 0.0, 8.2096], [4.1048, 2.0524, 10.262], [6.1572, 0.0, 10.262], [6.1572, 2.0524, 8.2096], [4.1048, 4.1048, 0.0], [4.1048, 6.1572, 2.0524], [6.1572, 4.1048, 2.0524], [6.1572, 6.1572, 0.0], [4.1048, 4.1048, 4.1048], [4.1048, 6.1572, 6.1572], [6.1572, 4.1048, 6.1572], [6.1572, 6.1572, 4.1048], [4.1048, 4.1048, 8.2096], [4.1048, 6.1572, 10.262], [6.1572, 4.1048, 10.262], [6.1572, 6.1572, 8.2096], [4.1048, 8.2096, 0.0], [4.1048, 10.262, 2.0524], [6.1572, 8.2096, 2.0524], [6.1572, 10.262, 0.0], [4.1048, 8.2096, 4.1048], [4.1048, 10.262, 6.1572], [6.1572, 8.2096, 6.1572], [6.1572, 10.262, 4.1048], [4.1048, 8.2096, 8.2096], [4.1048, 10.262, 10.262], [6.1572, 8.2096, 10.262], [6.1572, 10.262, 8.2096], [8.2096, 0.0, 0.0], [8.2096, 2.0524, 2.0524], [10.262, 0.0, 2.0524], [10.262, 2.0524, 0.0], [8.2096, 0.0, 4.1048], [8.2096, 2.0524, 6.1572], [10.262, 0.0, 6.1572], [10.262, 2.0524, 4.1048], [8.2096, 0.0, 8.2096], [8.2096, 2.0524, 10.262], [10.262, 0.0, 10.262], [10.262, 2.0524, 8.2096], [8.2096, 4.1048, 0.0], [8.2096, 6.1572, 2.0524], [10.262, 4.1048, 2.0524], [10.262, 6.1572, 0.0], [8.2096, 4.1048, 4.1048], [8.2096, 6.1572, 6.1572], [10.262, 4.1048, 6.1572], [10.262, 6.1572, 4.1048], [8.2096, 4.1048, 8.2096], [8.2096, 6.1572, 10.262], [10.262, 4.1048, 10.262], [10.262, 6.1572, 8.2096], [8.2096, 8.2096, 0.0], [8.2096, 10.262, 2.0524], [10.262, 8.2096, 2.0524], [10.262, 10.262, 0.0], [8.2096, 8.2096, 4.1048], [8.2096, 10.262, 6.1572], [10.262, 8.2096, 6.1572], [10.262, 10.262, 4.1048], [8.2096, 8.2096, 8.2096], [8.2096, 10.262, 10.262], [10.262, 8.2096, 10.262], [10.262, 10.262, 8.2096]]}}, {"cell": "grain with one Ge", "site": "in place of one Ag, 12 neighbours at 2.90 Å and the next at 4.12", "energy_from_the_grain_eV": 0.0, "k_mesh": [6, 6, 6], "energy_eV": -817923.9623460228, "stress_GPa": [[0.027, -0.0, 0.0], [-0.0, 0.027, -0.0], [0.0, -0.0, 0.027]], "total_site_moment_bohr_magnetons": 0.0, "start_made_by": "relaxation in the learned potential PET-OMat", "start_angstrom": {"symbols": ["Ge", "Ag", "Ag", "Ag", "Ag", "Ag", "Ag", "Ag", "Ag", "Ag", "Ag", "Ag", "Ag", "Ag", "Ag", "Ag", "Ag", "Ag", "Ag", "Ag", "Ag", "Ag", "Ag", "Ag", "Ag", "Ag", "Ag", "Ag", "Ag", "Ag", "Ag", "Ag", "Ag", "Ag", "Ag", "Ag", "Ag", "Ag", "Ag", "Ag", "Ag", "Ag", "Ag", "Ag", "Ag", "Ag", "Ag", "Ag", "Ag", "Ag", "Ag", "Ag", "Ag", "Ag", "Ag", "Ag", "Ag", "Ag", "Ag", "Ag", "Ag", "Ag", "Ag", "Ag", "Ag", "Ag", "Ag", "Ag", "Ag", "Ag", "Ag", "Ag", "Ag", "Ag", "Ag", "Ag", "Ag", "Ag", "Ag", "Ag", "Ag", "Ag", "Ag", "Ag", "Ag", "Ag", "Ag", "Ag", "Ag", "Ag", "Ag", "Ag", "Ag", "Ag", "Ag", "Ag", "Ag", "Ag", "Ag", "Ag", "Ag", "Ag", "Ag", "Ag", "Ag", "Ag", "Ag", "Ag"], "cell": [[12.3144, 0.0, 0.0], [0.0, 12.3144, 0.0], [0.0, 0.0, 12.3144]], "positions": [[0.001141, 0.002503, 0.005775], [0.001141, 2.05597, 2.059242], [2.054608, 0.002503, 2.059242], [2.054608, 2.05597, 0.005775], [0.001141, 0.002503, 4.126252], [0.001141, 2.058824, 6.162975], [2.057462, 0.002503, 6.162975], [2.054154, 2.055515, 4.111324], [0.001141, 0.002503, 8.199698], [0.001141, 2.05597, 10.266708], [2.054608, 0.002503, 10.266708], [2.054154, 2.055515, 8.214626], [0.001141, 4.12298, 0.005775], [0.001141, 6.159703, 2.062096], [2.054154, 4.108052, 2.058787], [2.057462, 6.159703, 0.005775], [0.001141, 4.104508, 4.10778], [0.001141, 6.159703, 6.162975], [2.053215, 4.107944, 6.162975], [2.053215, 6.159703, 4.111216], [0.001141, 4.104508, 8.21817], [0.001141, 6.159703, 10.263855], [2.054154, 4.108052, 10.267163], [2.053215, 6.159703, 8.214734], [0.001141, 8.196426, 0.005775], [0.001141, 10.263436, 2.059242], [2.054154, 8.211354, 2.058787], [2.054608, 10.263436, 0.005775], [0.001141, 8.214899, 4.10778], [0.001141, 10.260583, 6.162975], [2.053215, 8.211463, 6.162975], [2.054154, 10.263891, 4.111324], [0.001141, 8.214899, 8.21817], [0.001141, 10.263436, 10.266708], [2.054154, 8.211354, 10.267163], [2.054154, 10.263891, 8.214626], [4.121618, 0.002503, 0.005775], [4.10669, 2.055515, 2.058787], [6.158341, 0.002503, 2.062096], [6.158341, 2.058824, 0.005775], [4.103146, 0.002503, 4.10778], [4.106582, 2.054577, 6.162975], [6.158341, 0.002503, 6.162975], [6.158341, 2.054577, 4.111216], [4.103146, 0.002503, 8.21817], [4.10669, 2.055515, 10.267163], [6.158341, 0.002503, 10.263855], [6.158341, 2.054577, 8.214734], [4.103146, 4.104508, 0.005775], [4.106582, 6.159703, 2.057849], [6.158341, 4.107944, 2.057849], [6.158341, 6.159703, 0.005775], [4.106336, 4.107698, 4.11097], [4.105804, 6.159703, 6.162975], [6.158341, 4.107165, 6.162975], [6.158341, 6.159703, 4.110437], [4.106336, 4.107698, 8.21498], [4.106582, 6.159703, 10.268101], [6.158341, 4.107944, 10.268101], [6.158341, 6.159703, 8.215513], [4.103146, 8.214899, 0.005775], [4.10669, 10.263891, 2.058787], [6.158341, 8.211463, 2.057849], [6.158341, 10.260583, 0.005775], [4.106336, 8.211708, 4.11097], [4.106582, 10.26483, 6.162975], [6.158341, 8.212241, 6.162975], [6.158341, 10.26483, 4.111216], [4.106336, 8.211708, 8.21498], [4.10669, 10.263891, 10.267163], [6.158341, 8.211463, 10.268101], [6.158341, 10.26483, 8.214734], [8.195065, 0.002503, 0.005775], [8.209993, 2.055515, 2.058787], [10.262075, 0.002503, 2.059242], [10.262075, 2.05597, 0.005775], [8.213537, 0.002503, 4.10778], [8.210101, 2.054577, 6.162975], [10.259221, 0.002503, 6.162975], [10.262529, 2.055515, 4.111324], [8.213537, 0.002503, 8.21817], [8.209993, 2.055515, 10.267163], [10.262075, 0.002503, 10.266708], [10.262529, 2.055515, 8.214626], [8.213537, 4.104508, 0.005775], [8.210101, 6.159703, 2.057849], [10.262529, 4.108052, 2.058787], [10.259221, 6.159703, 0.005775], [8.210347, 4.107698, 4.11097], [8.210879, 6.159703, 6.162975], [10.263468, 4.107944, 6.162975], [10.263468, 6.159703, 4.111216], [8.210347, 4.107698, 8.21498], [8.210101, 6.159703, 10.268101], [10.262529, 4.108052, 10.267163], [10.263468, 6.159703, 8.214734], [8.213537, 8.214899, 0.005775], [8.209993, 10.263891, 2.058787], [10.262529, 8.211354, 2.058787], [10.262075, 10.263436, 0.005775], [8.210347, 8.211708, 4.11097], [8.210101, 10.26483, 6.162975], [10.263468, 8.211463, 6.162975], [10.262529, 10.263891, 4.111324], [8.210347, 8.211708, 8.21498], [8.209993, 10.263891, 10.267163], [10.262529, 8.211354, 10.267163], [10.262529, 10.263891, 8.214626]]}, "relaxed_by_dft_angstrom": {"symbols": ["Ge", "Ag", "Ag", "Ag", "Ag", "Ag", "Ag", "Ag", "Ag", "Ag", "Ag", "Ag", "Ag", "Ag", "Ag", "Ag", "Ag", "Ag", "Ag", "Ag", "Ag", "Ag", "Ag", "Ag", "Ag", "Ag", "Ag", "Ag", "Ag", "Ag", "Ag", "Ag", "Ag", "Ag", "Ag", "Ag", "Ag", "Ag", "Ag", "Ag", "Ag", "Ag", "Ag", "Ag", "Ag", "Ag", "Ag", "Ag", "Ag", "Ag", "Ag", "Ag", "Ag", "Ag", "Ag", "Ag", "Ag", "Ag", "Ag", "Ag", "Ag", "Ag", "Ag", "Ag", "Ag", "Ag", "Ag", "Ag", "Ag", "Ag", "Ag", "Ag", "Ag", "Ag", "Ag", "Ag", "Ag", "Ag", "Ag", "Ag", "Ag", "Ag", "Ag", "Ag", "Ag", "Ag", "Ag", "Ag", "Ag", "Ag", "Ag", "Ag", "Ag", "Ag", "Ag", "Ag", "Ag", "Ag", "Ag", "Ag", "Ag", "Ag", "Ag", "Ag", "Ag", "Ag", "Ag", "Ag"], "cell": [[12.3144, 0.0, 0.0], [0.0, 12.3144, 0.0], [0.0, 0.0, 12.3144]], "positions": [[0.001141, 0.002503, 0.005775], [0.001141, 2.05597, 2.059242], [2.054608, 0.002503, 2.059242], [2.054608, 2.05597, 0.005775], [0.001141, 0.002503, 4.126252], [0.001141, 2.058824, 6.162975], [2.057462, 0.002503, 6.162975], [2.054154, 2.055515, 4.111324], [0.001141, 0.002503, 8.199698], [0.001141, 2.05597, 10.266708], [2.054608, 0.002503, 10.266708], [2.054154, 2.055515, 8.214626], [0.001141, 4.12298, 0.005775], [0.001141, 6.159703, 2.062096], [2.054154, 4.108052, 2.058787], [2.057462, 6.159703, 0.005775], [0.001141, 4.104508, 4.10778], [0.001141, 6.159703, 6.162975], [2.053215, 4.107944, 6.162975], [2.053215, 6.159703, 4.111216], [0.001141, 4.104508, 8.21817], [0.001141, 6.159703, 10.263855], [2.054154, 4.108052, 10.267163], [2.053215, 6.159703, 8.214734], [0.001141, 8.196426, 0.005775], [0.001141, 10.263436, 2.059242], [2.054154, 8.211354, 2.058787], [2.054608, 10.263436, 0.005775], [0.001141, 8.214898, 4.10778], [0.001141, 10.260583, 6.162975], [2.053215, 8.211462, 6.162975], [2.054154, 10.263891, 4.111324], [0.001141, 8.214898, 8.21817], [0.001141, 10.263436, 10.266708], [2.054154, 8.211354, 10.267163], [2.054154, 10.263891, 8.214626], [4.121618, 0.002503, 0.005775], [4.10669, 2.055515, 2.058787], [6.158341, 0.002503, 2.062096], [6.158341, 2.058824, 0.005775], [4.103146, 0.002503, 4.10778], [4.106582, 2.054577, 6.162975], [6.158341, 0.002503, 6.162975], [6.158341, 2.054577, 4.111216], [4.103146, 0.002503, 8.21817], [4.10669, 2.055515, 10.267163], [6.158341, 0.002503, 10.263855], [6.158341, 2.054577, 8.214734], [4.103146, 4.104508, 0.005775], [4.106582, 6.159703, 2.057849], [6.158341, 4.107944, 2.057849], [6.158341, 6.159703, 0.005775], [4.106336, 4.107698, 4.11097], [4.105803, 6.159703, 6.162975], [6.158341, 4.107165, 6.162975], [6.158341, 6.159703, 4.110437], [4.106336, 4.107698, 8.21498], [4.106582, 6.159703, 10.268101], [6.158341, 4.107944, 10.268101], [6.158341, 6.159703, 8.215513], [4.103146, 8.214898, 0.005775], [4.10669, 10.263891, 2.058787], [6.158341, 8.211462, 2.057849], [6.158341, 10.260583, 0.005775], [4.106336, 8.211708, 4.11097], [4.106582, 10.264829, 6.162975], [6.158341, 8.212241, 6.162975], [6.158341, 10.264829, 4.111216], [4.106336, 8.211708, 8.21498], [4.10669, 10.263891, 10.267163], [6.158341, 8.211462, 10.268101], [6.158341, 10.264829, 8.214734], [8.195065, 0.002503, 0.005775], [8.209992, 2.055515, 2.058787], [10.262074, 0.002503, 2.059242], [10.262074, 2.05597, 0.005775], [8.213537, 0.002503, 4.10778], [8.210101, 2.054577, 6.162975], [10.259221, 0.002503, 6.162975], [10.262529, 2.055515, 4.111324], [8.213537, 0.002503, 8.21817], [8.209992, 2.055515, 10.267163], [10.262074, 0.002503, 10.266708], [10.262529, 2.055515, 8.214626], [8.213537, 4.104508, 0.005775], [8.210101, 6.159703, 2.057849], [10.262529, 4.108052, 2.058787], [10.259221, 6.159703, 0.005775], [8.210347, 4.107698, 4.11097], [8.210879, 6.159703, 6.162975], [10.263468, 4.107944, 6.162975], [10.263468, 6.159703, 4.111216], [8.210347, 4.107698, 8.21498], [8.210101, 6.159703, 10.268101], [10.262529, 4.108052, 10.267163], [10.263468, 6.159703, 8.214734], [8.213537, 8.214898, 0.005775], [8.209992, 10.263891, 2.058787], [10.262529, 8.211354, 2.058787], [10.262074, 10.263436, 0.005775], [8.210347, 8.211708, 4.11097], [8.210101, 10.264829, 6.162975], [10.263468, 8.211462, 6.162975], [10.262529, 10.263891, 4.111324], [8.210347, 8.211708, 8.21498], [8.209992, 10.263891, 10.267163], [10.262529, 8.211354, 10.267163], [10.262529, 10.263891, 8.214626]]}}, {"cell": "close-packed stack, pure, with no fault", "dft_version": "0.2.0", "k_mesh": [15, 15, 5], "energy_eV": -182494.56517566176, "stress_GPa": [[0.1023, 0.0, 0.0], [0.0, 0.1023, 0.0], [0.0, 0.0, -0.0302]], "total_site_moment_bohr_magnetons": 0.0, "start_made_by": "the ideal lattice", "start_angstrom": {"symbols": ["Ag", "Ag", "Ag", "Ag", "Ag", "Ag", "Ag", "Ag", "Ag", "Ag", "Ag", "Ag", "Ag", "Ag", "Ag", "Ag", "Ag", "Ag", "Ag", "Ag", "Ag", "Ag", "Ag", "Ag"], "cell": [[5.805347, -0.0, 0.0], [2.902673, 5.027578, 0.0], [0.0, 0.0, 14.220137]], "positions": [[0.0, 0.0, 0.0], [1.451337, 2.513789, 0.0], [2.902673, -0.0, 0.0], [4.35401, 2.513789, 0.0], [1.451337, 0.83793, 2.370023], [2.902673, 3.351718, 2.370023], [4.35401, 0.83793, 2.370023], [5.805347, 3.351718, 2.370023], [2.902673, 1.675859, 4.740046], [4.35401, 4.189648, 4.740046], [5.805347, 1.675859, 4.740046], [7.256683, 4.189648, 4.740046], [4.35401, 2.513789, 7.110069], [2.902673, 0.0, 7.110069], [1.451337, 2.513789, 7.110069], [-0.0, 0.0, 7.110069], [5.805347, 3.351718, 9.480091], [4.35401, 0.83793, 9.480091], [2.902673, 3.351718, 9.480091], [1.451337, 0.83793, 9.480091], [7.256683, 4.189648, 11.850114], [5.805347, 1.675859, 11.850114], [4.35401, 4.189648, 11.850114], [2.902673, 1.675859, 11.850114]]}, "relaxed_by_dft_angstrom": {"symbols": ["Ag", "Ag", "Ag", "Ag", "Ag", "Ag", "Ag", "Ag", "Ag", "Ag", "Ag", "Ag", "Ag", "Ag", "Ag", "Ag", "Ag", "Ag", "Ag", "Ag", "Ag", "Ag", "Ag", "Ag"], "cell": [[5.805347, 0.0, 0.0], [2.902673, 5.027578, 0.0], [0.0, 0.0, 14.220137]], "positions": [[-0.0, -0.0, 0.0], [1.451336, 2.513789, 0.0], [2.902674, -0.0, 0.0], [4.35401, 2.513789, 0.0], [1.451337, 0.837929, 2.370023], [2.902673, 3.351718, 2.370023], [4.35401, 0.837929, 2.370023], [5.805347, 3.351718, 2.370023], [2.902673, 1.675859, 4.740046], [4.35401, 4.189648, 4.740046], [5.805347, 1.675859, 4.740046], [7.256683, 4.189648, 4.740046], [4.35401, 2.513789, 7.110069], [2.902674, -0.0, 7.110069], [1.451336, 2.513789, 7.110069], [-0.0, -0.0, 7.110069], [5.805347, 3.351718, 9.480091], [4.35401, 0.837929, 9.480091], [2.902673, 3.351718, 9.480091], [1.451337, 0.837929, 9.480091], [7.256683, 4.189648, 11.850114], [5.805347, 1.675859, 11.850114], [4.35401, 4.189648, 11.850114], [2.902673, 1.675859, 11.850114]]}}, {"cell": "close-packed stack, pure, with a fault", "dft_version": "0.2.0", "k_mesh": [15, 15, 5], "energy_eV": -182494.53199913597, "stress_GPa": [[0.1084, -0.0008, 0.0215], [-0.0008, 0.1075, -0.0124], [0.0215, -0.0124, -0.2204]], "total_site_moment_bohr_magnetons": 0.0, "start_made_by": "the ideal lattice", "start_angstrom": {"symbols": ["Ag", "Ag", "Ag", "Ag", "Ag", "Ag", "Ag", "Ag", "Ag", "Ag", "Ag", "Ag", "Ag", "Ag", "Ag", "Ag", "Ag", "Ag", "Ag", "Ag", "Ag", "Ag", "Ag", "Ag"], "cell": [[5.805347, -0.0, 0.0], [2.902673, 5.027578, 0.0], [-1.451337, 0.83793, 14.220137]], "positions": [[0.0, 0.0, 0.0], [1.451337, 2.513789, 0.0], [2.902673, -0.0, 0.0], [4.35401, 2.513789, 0.0], [1.451337, 0.83793, 2.370023], [2.902673, 3.351718, 2.370023], [4.35401, 0.83793, 2.370023], [5.805347, 3.351718, 2.370023], [2.902673, 1.675859, 4.740046], [4.35401, 4.189648, 4.740046], [5.805347, 1.675859, 4.740046], [7.256683, 4.189648, 4.740046], [4.35401, 2.513789, 7.110069], [5.805347, 5.027578, 7.110069], [1.451337, 2.513789, 7.110069], [2.902673, 5.027578, 7.110069], [5.805347, 3.351718, 9.480091], [4.35401, 0.83793, 9.480091], [2.902673, 3.351718, 9.480091], [1.451337, 0.83793, 9.480091], [1.451337, 4.189648, 11.850114], [0.0, 1.675859, 11.850114], [4.35401, 4.189648, 11.850114], [2.902673, 1.675859, 11.850114]]}, "relaxed_by_dft_angstrom": {"symbols": ["Ag", "Ag", "Ag", "Ag", "Ag", "Ag", "Ag", "Ag", "Ag", "Ag", "Ag", "Ag", "Ag", "Ag", "Ag", "Ag", "Ag", "Ag", "Ag", "Ag", "Ag", "Ag", "Ag", "Ag"], "cell": [[5.805347, 0.0, 0.0], [2.902673, 5.027578, 0.0], [-1.451337, 0.83793, 14.220137]], "positions": [[-0.00011, 6.3e-05, 0.003446], [1.451227, 2.513852, 0.003446], [2.902564, 6.3e-05, 0.003446], [4.3539, 2.513852, 0.003446], [1.451288, 0.837958, 2.375123], [2.902624, 3.351747, 2.375123], [4.353961, 0.837958, 2.375123], [5.805298, 3.351747, 2.375123], [2.902654, 1.67587, 4.741737], [4.353991, 4.189659, 4.741737], [5.805328, 1.67587, 4.741737], [7.256664, 4.189659, 4.741737], [4.354029, 2.513778, 7.108378], [5.805366, 5.027567, 7.108378], [1.451356, 2.513778, 7.108378], [2.902692, 5.027567, 7.108378], [5.805396, 3.35169, 9.474992], [4.354059, 0.837901, 9.474992], [2.902722, 3.35169, 9.474992], [1.451386, 0.837901, 9.474992], [1.451446, 4.189585, 11.846668], [0.00011, 1.675796, 11.846668], [4.35412, 4.189585, 11.846668], [2.902783, 1.675796, 11.846668]]}}, {"cell": "close-packed stack, one Ge, with no fault", "k_mesh": [15, 15, 5], "energy_eV": -179192.9873771044, "stress_GPa": [[0.0777, -0.0, 0.0], [-0.0, 0.0777, 0.0], [0.0, 0.0, -0.0918]], "total_site_moment_bohr_magnetons": 0.0, "start_made_by": "the ideal lattice", "start_angstrom": {"symbols": ["Ge", "Ag", "Ag", "Ag", "Ag", "Ag", "Ag", "Ag", "Ag", "Ag", "Ag", "Ag", "Ag", "Ag", "Ag", "Ag", "Ag", "Ag", "Ag", "Ag", "Ag", "Ag", "Ag", "Ag"], "cell": [[5.805347, -0.0, 0.0], [2.902673, 5.027578, 0.0], [0.0, 0.0, 14.220137]], "positions": [[0.0, 0.0, 0.0], [1.451337, 2.513789, 0.0], [2.902673, -0.0, 0.0], [4.35401, 2.513789, 0.0], [1.451337, 0.83793, 2.370023], [2.902673, 3.351718, 2.370023], [4.35401, 0.83793, 2.370023], [5.805347, 3.351718, 2.370023], [2.902673, 1.675859, 4.740046], [4.35401, 4.189648, 4.740046], [5.805347, 1.675859, 4.740046], [7.256683, 4.189648, 4.740046], [4.35401, 2.513789, 7.110069], [2.902673, 0.0, 7.110069], [1.451337, 2.513789, 7.110069], [-0.0, 0.0, 7.110069], [5.805347, 3.351718, 9.480091], [4.35401, 0.83793, 9.480091], [2.902673, 3.351718, 9.480091], [1.451337, 0.83793, 9.480091], [7.256683, 4.189648, 11.850114], [5.805347, 1.675859, 11.850114], [4.35401, 4.189648, 11.850114], [2.902673, 1.675859, 11.850114]]}, "relaxed_by_dft_angstrom": {"symbols": ["Ge", "Ag", "Ag", "Ag", "Ag", "Ag", "Ag", "Ag", "Ag", "Ag", "Ag", "Ag", "Ag", "Ag", "Ag", "Ag", "Ag", "Ag", "Ag", "Ag", "Ag", "Ag", "Ag", "Ag"], "cell": [[5.805347, 0.0, 0.0], [2.902673, 5.027578, 0.0], [0.0, 0.0, 14.220137]], "positions": [[-0.0, -0.0, 0.0], [1.451336, 2.513789, 0.0], [2.902674, -0.0, 0.0], [4.35401, 2.513789, 0.0], [1.451248, 0.837878, 2.363944], [2.902673, 3.351821, 2.363944], [4.354099, 0.837878, 2.363944], [5.805347, 3.351718, 2.39614], [2.902673, 1.675859, 4.72816], [4.351036, 4.191365, 4.742641], [5.805347, 1.672426, 4.742641], [7.259657, 4.191365, 4.742641], [4.35401, 2.513789, 7.110069], [2.902674, -0.0, 7.110069], [1.451336, 2.513789, 7.110069], [-0.0, -0.0, 7.110069], [5.805347, 3.351718, 9.491977], [4.356984, 0.836213, 9.477496], [2.902673, 3.355152, 9.477496], [1.448363, 0.836213, 9.477496], [7.256772, 4.189699, 11.856193], [5.805347, 1.675757, 11.856193], [4.353921, 4.189699, 11.856193], [2.902673, 1.675859, 11.823997]]}}, {"cell": "close-packed stack, one Ge in layer 1 from a fault", "k_mesh": [15, 15, 5], "energy_eV": -179192.9710155825, "stress_GPa": [[0.0901, -0.0031, -0.0031], [-0.0031, 0.0865, 0.0018], [-0.0031, 0.0018, -0.1403]], "total_site_moment_bohr_magnetons": 0.0, "start_made_by": "the ideal lattice", "start_angstrom": {"symbols": ["Ge", "Ag", "Ag", "Ag", "Ag", "Ag", "Ag", "Ag", "Ag", "Ag", "Ag", "Ag", "Ag", "Ag", "Ag", "Ag", "Ag", "Ag", "Ag", "Ag", "Ag", "Ag", "Ag", "Ag"], "cell": [[5.805347, -0.0, 0.0], [2.902673, 5.027578, 0.0], [-1.451337, 0.83793, 14.220137]], "positions": [[0.0, 0.0, 0.0], [1.451337, 2.513789, 0.0], [2.902673, -0.0, 0.0], [4.35401, 2.513789, 0.0], [1.451337, 0.83793, 2.370023], [2.902673, 3.351718, 2.370023], [4.35401, 0.83793, 2.370023], [5.805347, 3.351718, 2.370023], [2.902673, 1.675859, 4.740046], [4.35401, 4.189648, 4.740046], [5.805347, 1.675859, 4.740046], [7.256683, 4.189648, 4.740046], [4.35401, 2.513789, 7.110069], [5.805347, 5.027578, 7.110069], [1.451337, 2.513789, 7.110069], [2.902673, 5.027578, 7.110069], [5.805347, 3.351718, 9.480091], [4.35401, 0.83793, 9.480091], [2.902673, 3.351718, 9.480091], [1.451337, 0.83793, 9.480091], [1.451337, 4.189648, 11.850114], [0.0, 1.675859, 11.850114], [4.35401, 4.189648, 11.850114], [2.902673, 1.675859, 11.850114]]}, "relaxed_by_dft_angstrom": {"symbols": ["Ge", "Ag", "Ag", "Ag", "Ag", "Ag", "Ag", "Ag", "Ag", "Ag", "Ag", "Ag", "Ag", "Ag", "Ag", "Ag", "Ag", "Ag", "Ag", "Ag", "Ag", "Ag", "Ag", "Ag"], "cell": [[5.805347, 0.0, 0.0], [2.902673, 5.027578, 0.0], [-1.451337, 0.83793, 14.220137]], "positions": [[-0.000368, 0.000213, -0.000977], [1.449895, 2.514621, 0.002268], [2.902616, -0.002118, 0.00294], [4.355815, 2.514898, 0.00294], [1.450208, 0.83681, 2.368916], [2.903079, 3.353256, 2.368916], [4.356102, 0.836722, 2.369056], [5.805957, 3.351366, 2.390362], [2.903045, 1.675645, 4.726993], [4.351939, 4.190844, 4.743556], [5.805243, 1.672936, 4.744377], [7.259163, 4.1912, 4.744377], [4.35273, 2.513486, 7.10838], [5.804969, 5.028838, 7.10838], [1.45252, 2.513106, 7.106558], [2.902948, 5.027419, 7.114923], [5.80735, 3.350562, 9.477803], [4.353668, 0.838127, 9.476043], [2.900314, 3.350218, 9.479732], [1.451457, 0.840723, 9.479732], [1.450775, 4.19081, 11.850525], [-0.001286, 1.675765, 11.850525], [4.353617, 4.189875, 11.833682], [2.903099, 1.675614, 11.851364]]}}, {"cell": "close-packed stack, one Ge in layer 2 from a fault", "k_mesh": [15, 15, 5], "energy_eV": -179192.9687135992, "stress_GPa": [[0.105, -0.0045, -0.0012], [-0.0045, 0.0997, 0.0007], [-0.0012, 0.0007, -0.2186]], "total_site_moment_bohr_magnetons": 0.0, "start_made_by": "the ideal lattice", "start_angstrom": {"symbols": ["Ag", "Ag", "Ag", "Ag", "Ge", "Ag", "Ag", "Ag", "Ag", "Ag", "Ag", "Ag", "Ag", "Ag", "Ag", "Ag", "Ag", "Ag", "Ag", "Ag", "Ag", "Ag", "Ag", "Ag"], "cell": [[5.805347, -0.0, 0.0], [2.902673, 5.027578, 0.0], [-1.451337, 0.83793, 14.220137]], "positions": [[0.0, 0.0, 0.0], [1.451337, 2.513789, 0.0], [2.902673, -0.0, 0.0], [4.35401, 2.513789, 0.0], [1.451337, 0.83793, 2.370023], [2.902673, 3.351718, 2.370023], [4.35401, 0.83793, 2.370023], [5.805347, 3.351718, 2.370023], [2.902673, 1.675859, 4.740046], [4.35401, 4.189648, 4.740046], [5.805347, 1.675859, 4.740046], [7.256683, 4.189648, 4.740046], [4.35401, 2.513789, 7.110069], [5.805347, 5.027578, 7.110069], [1.451337, 2.513789, 7.110069], [2.902673, 5.027578, 7.110069], [5.805347, 3.351718, 9.480091], [4.35401, 0.83793, 9.480091], [2.902673, 3.351718, 9.480091], [1.451337, 0.83793, 9.480091], [1.451337, 4.189648, 11.850114], [0.0, 1.675859, 11.850114], [4.35401, 4.189648, 11.850114], [2.902673, 1.675859, 11.850114]]}, "relaxed_by_dft_angstrom": {"symbols": ["Ag", "Ag", "Ag", "Ag", "Ge", "Ag", "Ag", "Ag", "Ag", "Ag", "Ag", "Ag", "Ag", "Ag", "Ag", "Ag", "Ag", "Ag", "Ag", "Ag", "Ag", "Ag", "Ag", "Ag"], "cell": [[5.805347, 0.0, 0.0], [2.902673, 5.027578, 0.0], [-1.451337, 0.83793, 14.220137]], "positions": [[-0.000502, -0.000457, 0.009687], [1.451481, 2.514451, 0.009687], [2.903062, -0.000225, 0.008287], [4.353775, 2.513924, -0.022685], [1.451531, 0.837817, 2.372048], [2.90267, 3.35172, 2.37398], [4.353882, 0.838055, 2.373718], [5.805174, 3.351767, 2.373718], [2.902549, 1.675982, 4.734673], [4.353841, 4.189694, 4.734673], [5.805639, 1.67569, 4.735271], [7.256768, 4.189599, 4.767277], [4.354179, 2.513691, 7.096789], [5.802113, 5.029444, 7.110341], [1.451605, 2.509667, 7.111796], [2.906377, 5.029407, 7.111796], [5.804658, 3.351012, 9.473824], [4.354278, 0.838879, 9.473824], [2.903323, 3.351344, 9.477072], [1.450999, 0.838125, 9.480515], [1.448169, 4.191477, 11.848004], [-0.00032, 1.676044, 11.85178], [4.356844, 4.191186, 11.847649], [2.902758, 1.672636, 11.847649]]}}, {"cell": "close-packed stack, one Ge in layer 3 from a fault", "k_mesh": [15, 15, 5], "energy_eV": -179192.95831714623, "stress_GPa": [[0.0845, -0.0033, -0.0022], [-0.0033, 0.0807, 0.0013], [-0.0022, 0.0013, -0.2757]], "total_site_moment_bohr_magnetons": 0.0, "start_made_by": "the ideal lattice", "start_angstrom": {"symbols": ["Ag", "Ag", "Ag", "Ag", "Ag", "Ag", "Ag", "Ag", "Ge", "Ag", "Ag", "Ag", "Ag", "Ag", "Ag", "Ag", "Ag", "Ag", "Ag", "Ag", "Ag", "Ag", "Ag", "Ag"], "cell": [[5.805347, -0.0, 0.0], [2.902673, 5.027578, 0.0], [-1.451337, 0.83793, 14.220137]], "positions": [[0.0, 0.0, 0.0], [1.451337, 2.513789, 0.0], [2.902673, -0.0, 0.0], [4.35401, 2.513789, 0.0], [1.451337, 0.83793, 2.370023], [2.902673, 3.351718, 2.370023], [4.35401, 0.83793, 2.370023], [5.805347, 3.351718, 2.370023], [2.902673, 1.675859, 4.740046], [4.35401, 4.189648, 4.740046], [5.805347, 1.675859, 4.740046], [7.256683, 4.189648, 4.740046], [4.35401, 2.513789, 7.110069], [5.805347, 5.027578, 7.110069], [1.451337, 2.513789, 7.110069], [2.902673, 5.027578, 7.110069], [5.805347, 3.351718, 9.480091], [4.35401, 0.83793, 9.480091], [2.902673, 3.351718, 9.480091], [1.451337, 0.83793, 9.480091], [1.451337, 4.189648, 11.850114], [0.0, 1.675859, 11.850114], [4.35401, 4.189648, 11.850114], [2.902673, 1.675859, 11.850114]]}, "relaxed_by_dft_angstrom": {"symbols": ["Ag", "Ag", "Ag", "Ag", "Ag", "Ag", "Ag", "Ag", "Ge", "Ag", "Ag", "Ag", "Ag", "Ag", "Ag", "Ag", "Ag", "Ag", "Ag", "Ag", "Ag", "Ag", "Ag", "Ag"], "cell": [[5.805347, 0.0, 0.0], [2.902673, 5.027578, 0.0], [-1.451337, 0.83793, 14.220137]], "positions": [[0.000105, -6.1e-05, 0.014441], [1.454589, 2.511911, -0.000736], [2.902395, 0.003774, 0.001968], [4.350602, 2.512143, 0.001968], [1.45104, 0.838169, 2.381159], [2.902317, 3.351856, 2.381159], [4.353724, 0.838095, 2.38177], [5.805407, 3.351683, 2.348856], [2.902748, 1.675816, 4.740833], [4.354104, 4.189594, 4.741237], [5.805737, 1.675784, 4.741907], [7.256943, 4.189348, 4.741907], [4.354064, 2.513924, 7.101421], [5.805256, 5.027463, 7.101421], [1.451724, 2.513565, 7.103083], [2.903113, 5.027324, 7.135036], [5.805234, 3.351784, 9.463836], [4.350632, 0.83988, 9.475386], [2.903004, 3.34765, 9.478554], [1.455025, 0.839678, 9.478554], [1.450502, 4.191395, 11.843953], [-0.00193, 1.675708, 11.843953], [4.354326, 4.189466, 11.848264], [2.904193, 1.674982, 11.851441]]}}], "run_times": ["r²SCAN equation of state in the DFT code (1 atoms): 14 s on 16 vCPUs (Intel Xeon).", "vibrations with the learned potential PET-OMat (108 atoms): 63 s on 16 vCPUs (Intel Xeon).", "search for sites, and vibrations, with the learned potential PET-OMat (108 atoms): 107 s on 16 vCPUs (AMD EPYC).", "r²SCAN relaxation, 4 runs (24 to 108 atoms): 33 to 133 s each on 16 vCPUs (AMD EPYC).", "r²SCAN relaxation, 4 runs (24 atoms): 87 to 492 s each on 60 vCPUs (AMD EPYC).", "search for states of lower symmetry with the learned potential PET-OMat (24 atoms): 21 s on 16 vCPUs (AMD EPYC)."]}